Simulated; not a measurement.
{"formula": "FrNaAg2Po2", "space_group": "P-3m1", "property": "electric field gradients and quadrupole couplings", "method": {"name": "r²SCAN+rVV10", "program": "our DFT code", "known_error": "In our tests on 74 crystals, 83 quadrupole couplings of various elements lay typically 10% from the measured ones, and within 25% four times in five, though small ones can be far off."}, "notes": ["The gradients are for atoms at rest. Vzz is the tensor's principal value of largest size. A coupling is the size of eQVzz/h, for the isotope's tabulated quadrupole moment Q (Stone, IAEA, INDC(NDS)-0833, 2021).", "Spin–orbit coupling is left out, which can move the gradients at and beside Po. In our tests it moved some heavy elements' by next to nothing, and Bi's in Bi₂Se₃ by over half.", "We haven't compared a gradient at Fr and Po with measurement, so the known error doesn't cover it.", "The remaining notes are on the crystal's structure and ground state.", "Nearly all the compounds of Fr and Po from which the hull is built are copies of like elements' compounds, so a missing competing phase is likelier than usual.", "Without spin–orbit coupling, the gap in r²SCAN+rVV10 of a compound of Pb, Bi or Po can be far wider than the real one, as it is in PbTe and Bi₂Te₃.", "With spin–orbit coupling a gap in r²SCAN+rVV10 is usually too narrow, so it needn't be nearer the real one than the gap without."], "structure": {"cell": {"a": 4.945, "c": 9.3}, "sites": [["Fr", "1a", 0, 0, 0], ["Na", "1b", 0, 0, 0.5], ["Ag", "2d", "1/3", "2/3", 0.3625], ["Po", "2d", "1/3", "2/3", 0.7069]], "relaxed_in": "r²SCAN+rVV10", "starting_structure": "a guess, made by putting other elements into another crystal's structure, with its cell estimated from like compounds, by learned potentials and a fit to DFT's volumes"}, "values": {"sites": {"Fr": {"Vzz_1e21_V_per_m2": -12.6, "asymmetry": 0.0}, "Na": {"Vzz_1e21_V_per_m2": 0.3, "asymmetry": 0.0, "Vzz_axis": "along c", "isotope": "23Na", "quadrupole_coupling_size_MHz": 0.756, "highest_NQR_line_MHz": 0.378}, "Ag": {"Vzz_1e21_V_per_m2": 4.05, "asymmetry": 0.0}, "Po": {"Vzz_1e21_V_per_m2": -24.8, "asymmetry": 0.0}}}, "ground_state": {"method": "r²SCAN+rVV10", "program": "our DFT code", "energy_above_hull_meV_per_atom": 14, "magnetic_order": "none"}, "repeats": [{"of": "a calculation of field gradients", "report": ["Electric field gradients at Na, by VASP in r²SCAN+rVV10, for the crystal at rest. Vzz is the tensor's principal value of largest size, in 10²¹ V/m², and η its asymmetry. C_Q is the size of eQVzz/h, for ²³Na, which has spin 3/2 and Q = +104 mb. Every atom is held where it was in our DFT code's calculation of the field gradients.", "Na: Vzz = +0.33 along c and η = 0, so ²³Na has C_Q = 0.822 MHz and its NQR line at 0.411 MHz.", "Vzz at other sites: Fr −11.9, Ag +4.25, Po −22.6.", "Spin–orbit coupling is left out, which can move the gradients at and beside Po.", "In our tests in r²SCAN, gradients of under 10²¹ V/m² differed between the two codes by 0.09 × 10²¹ or more at one site in ten.", "The number of sites follows from the structure, which the repeat holds, so it isn't checked."]}], "run_times": {"this_property": ["Our DFT code, r²SCAN+rVV10 single point with electric field gradients (6 atoms, 243 k-points): 26 s on 4 vCPUs (Intel Xeon)."]}}